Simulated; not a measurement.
{"formula": "Bi5Al3Br12", "space_group": "R-3c", "property": "band gap under pressure", "method": {"name": "r²SCAN+rVV10, from cells of slightly less and more volume with the shape and atoms relaxed, at 0 K", "program": "dft", "known_error": "In our tests of r²SCAN on nine mostly stiff crystals without moments, the gap's dE/d ln V was on average 1.0 eV from the measured one and its dE/dP 7 meV per GPa, though a soft crystal's error per GPa can be many times that."}, "notes": ["The slopes leave out spin–orbit coupling, which can change them.", "The remaining notes are on the crystal's structure and ground state.", "Without spin–orbit coupling, the gap in r²SCAN+rVV10 of a compound of Pb, Bi or Po can be far wider than the real one, as it is in PbTe and Bi₂Te₃.", "With spin–orbit coupling a gap in r²SCAN+rVV10 is usually too narrow, so it needn't be nearer the real one than the gap without."], "caution": "Some of these results are doubtful; see the notes after them.", "values": {"gap_slope_with_pressure_meV_per_GPa": 3.9, "gap_slope_with_log_volume_eV": -0.07, "least_direct_gap_slope_with_log_volume_eV": -0.22, "hydrostatic_bulk_modulus_GPa": 19.2}, "structure": {"cell": {"a": 12.253, "c": 30.923}, "sites": [["Bi", "12c", 0, 0, 0.173], ["Bi", "18e", 0.1536, 0, 0.25], ["Al", "18e", 0.5204, 0, 0.25], ["Br", "36f", 0.0097, 0.4178, 0.189], ["Br", "36f", 0.0541, 0.2153, 0.4066]], "relaxed_in": "r²SCAN+rVV10", "starting_structure": "a calculated one from the Materials Project"}, "ground_state": {"method": "r²SCAN+rVV10", "program": "dft", "energy_above_hull_meV_per_atom": 14, "band_gap_eV": 1.83, "band_gap_with_spin_orbit_eV": 1.47, "magnetic_order": "none"}, "notes_on_the_results": {"notes": ["With 2% less and more volume (steps of 0.02 in ln V), and the shape and atoms relaxed, the pressure changes by +0.41 and −0.36 GPa, which is a bulk modulus of 19.2 GPa. Each 1% of volume changes a by 0.33% and c by 0.33%.", "The r²SCAN+rVV10 gap changes by 0 meV when squeezed and by −3 meV when stretched, so dE/d ln V is −0.07 eV and dE/dP is 3.9 meV per GPa. The two sides differ, so that slope is rough.", "The least direct gap changes by +4 meV when squeezed and by −5 meV when stretched, so its dE/d ln V is −0.22 eV and its dE/dP is 11.6 meV per GPa.", "A slope of under 1 eV in the volume is within the method's error, so even its sign is unsure.", "The remaining notes are on the crystal's structure and ground state.", "The ground state's band edges weren't searched for again with spin–orbit coupling, so its gap with that may be too wide."]}, "run_times": {"this_property": ["r²SCAN+rVV10 relaxation in a fixed cell, 5 runs (40 atoms, 3×3×3 k-mesh): from 15 s (1 step) to 40 s (7 steps) on 16 vCPUs, summing to 2.4 min.", "r²SCAN+rVV10 single point with band energies, 3 runs (40 atoms, 2×2×2 k-mesh, bands at 11 k-points): 11 to 17 s each on 16 vCPUs (AMD EPYC), summing to 43 s.", "Together these used 50 vCPU-minutes."]}}